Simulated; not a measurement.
{"formula": "LaRuSn2", "space_group": "Cmcm", "property": "Mössbauer parameters", "of": {"nucleus": "119Sn"}, "method": {"name": "r²SCAN", "program": "dft", "known_error": "In our tests its isomer shifts missed 27 measured ones by 0.12 mm/s on average, and its splittings were typically a quarter off, and too large for tin(II)."}, "notes": ["The parameters are for atoms at rest. Velocities are for the γ ray of 23.87 keV. The splitting has the sign of eQVzz, for the excited level's tabulated quadrupole moment Q of −132 mb (Stone, IAEA, INDC(NDS)-0833, 2021). A site's number counts its element's sites in the structure's order.", "The isomer shift is against CaSnO₃ or SnO₂, from the density at the nucleus by a straight line that is fitted to the measured shifts of 27 sites. How well it ranks similar crystals hasn't been tested.", "Spin–orbit coupling is left out, which can move the gradients at and beside Sn. In our tests it moved some heavy elements' by next to nothing, and Bi's in Bi₂Se₃ by over half."], "caution": "The crystal's structure or ground state is in some doubt; see the notes after the results.", "structure": {"cell": {"a": 4.552, "b": 19.085, "c": 4.612}, "sites": [["La", "4c", 0, 0.1135, 0.25], ["Ru", "4c", 0, 0.3221, 0.25], ["Sn", "4c", 0, 0.4558, 0.25], ["Sn", "4c", 0, 0.7494, 0.25]], "relaxed_in": "r²SCAN", "starting_structure": "a calculated one from the Alexandria database"}, "values": {"sites": {"Sn1": {"isomer_shift_mm_per_s": 1.92, "quadrupole_splitting_mm_per_s": -1.02, "Vzz_1e21_V_per_m2": 11.6, "asymmetry": 0.6, "Vzz_axis": "along c"}, "Sn2": {"isomer_shift_mm_per_s": 1.65, "quadrupole_splitting_mm_per_s": 0.58, "Vzz_1e21_V_per_m2": -6.94, "asymmetry": 0.3, "Vzz_axis": "along b"}}, "mean_isomer_shift_mm_per_s": 1.79}, "ground_state": {"method": "r²SCAN", "program": "dft", "energy_above_hull_meV_per_atom": 53, "magnetic_order": "none"}, "notes_on_the_results": {"notes": ["By Löwdin's projections, Sn1's valence shell holds 1.36 s and 2.85 p electrons, of which the p orbital along the axis of Vzz holds 0.85 electrons, and the two across it 1.00 each on average; Sn2's valence shell holds 1.30 s and 2.69 p electrons, of which the p orbital along the axis of Vzz holds 0.98 electrons, and the two across it 0.86 each on average. These counts move charge from anions to cations, so they compare only between sites with like neighbours, and to about 0.03 electron. In our tests an imbalance of under 0.2 electron followed the gradient poorly. In a few test crystals an s electron was worth about +3.6 mm/s of shift, and a p electron −0.4.", "The remaining notes are on the crystal's structure and ground state.", "Another structure of this formula, one from Alexandria in space group Cmcm too but with its atoms arranged differently, lies 35 meV per atom below the crystal."]}, "run_times": {"this_property": ["r²SCAN single point with electric field gradients, 2 runs (8 atoms): 19 s (1,050 k-points) and 24 s (1,944 k-points) on 16 vCPUs (Intel Xeon).", "r²SCAN single point (8 atoms, 540 k-points): 59 s on 4 vCPUs (Intel Xeon).", "Together these used 15 vCPU-minutes."]}}